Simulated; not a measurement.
{"formula": "CdMnBr4", "space_group": "R-3m", "property": "band gap", "method": {"name": "HSE06, without phonons or spin–orbit coupling", "program": "dft", "known_error": "We have no test on such magnets, and in our tests on 44 magnetic insulators of 3d metals HSE06 missed the measured gap by 0.7 eV on average."}, "notes": ["Excitations within a partly filled d shell can absorb light far below this gap.", "The remaining notes are on the crystal's structure and ground state.", "r²SCAN+U+rVV10 can choose the wrong magnetic order, or give one to a crystal that really has none."], "caution": "The crystal's structure or ground state is in some doubt; see the notes after the results.", "values": {"band_gap_eV": 3.91, "gap_type": "direct", "valence_top_at": "Γ", "conduction_bottom_at": "Γ", "least_direct_gap_eV": 3.91, "sizes_of_the_largest_moments_within_atomic_spheres_μB": {"Mn": 4.58}}, "structure": {"cell": {"a": 3.92, "c": 37.673}, "sites": [["Cd", "3a", 0, 0, 0], ["Mn", "3b", 0, 0, 0.5], ["Br", "6c", 0, 0, 0.2063], ["Br", "6c", 0, 0, 0.3757]], "relaxed_in": "r²SCAN+U+rVV10 (U = 1.7 eV on Mn)", "starting_structure": "a calculated one, made by putting other elements into a structure from the Materials Project or the Crystallography Open Database and relaxing it with the learned potential PET-OMat"}, "ground_state": {"method": "r²SCAN+U+rVV10", "program": "dft", "energy_above_hull_meV_per_atom": 3, "band_gap_eV": 3.27, "magnetic_order": "ferromagnetic", "kind_of_order_is_decided_in_this_method": false}, "notes_on_the_results": {"notes": ["Both edges belong to the majority spin.", "The remaining notes are on the crystal's structure and ground state.", "The magnetic order is undecided, since the lowest states are too close to rank with confidence.", "The gap depends on the order: in r²SCAN+U+rVV10 and on the same k-points, another state, with opposed spins and no net moment, has a gap that is 0.07 eV wider."]}, "run_times": {"this_property": ["HSE06 single point with band energies (6 atoms, 49 k-points, bands at 3 k-points, spin-polarised): 10 s on 16 vCPUs (AMD EPYC)."]}}